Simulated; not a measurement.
{"formula": "AgCuSnSe4", "space_group": "Imma", "property": "Bader charges", "method": {"name": "r²SCAN, with Bader's analysis of the density", "program": "our DFT code", "known_error": "In our tests on over 100 crystals, our DFT code's and VASP's mean charges of an element differed by 0.01 e in the median, and by about 0.3 e at most, in perchlorates, where our DFT code's match a calculation with all the electrons."}, "notes": ["Sites are numbered by element in the order of the structure's list, and are given only where an element's atoms differ by 0.05 e or more.", "A Bader charge is not an oxidation state: in a salt it's usually smaller, and in an alloy it also counts how the atoms share the space.", "Our own script averages the atoms' charges, and gives any maximum of the density on a bond between two like atoms of a non-metal or metalloid to those atoms.", "Electrons between the atoms, as in an electride, count as an atom's unless the density has a maximum there.", "The values leave out spin–orbit coupling."], "caution": "The crystal's structure or ground state is in some doubt; see the notes after the results.", "values": {"mean_charges_e": {"Ag": 0.34, "Cu": 0.61, "Sn": 1.35, "Se": -0.57}, "charges_of_unlike_sites_e": {"Se1": -0.53, "Se2": -0.62}, "mean_basin_volumes_Å3": {"Ag": 23.1, "Cu": 11.9, "Sn": 17.4, "Se": 28.0}}, "structure": {"cell": {"a": 7.714, "b": 7.979, "c": 10.671}, "sites": [["Ag", "4e", 0, 0.25, 0.6456], ["Cu", "4c", 0.25, 0.25, 0.25], ["Sn", "4a", 0, 0, 0], ["Se", "8h", 0, 0.0348, 0.248], ["Se", "8i", 0.2423, 0.25, 0.0149]], "relaxed_in": "r²SCAN", "starting_structure": "a calculated one from the Alexandria database"}, "ground_state": {"method": "r²SCAN", "program": "our DFT code", "energy_above_hull_meV_per_atom": 90, "magnetic_order": "antiferromagnetic", "kind_of_order_is_decided_in_this_method": false}, "notes_on_the_results": {"notes": ["The remaining notes are on the crystal's structure and ground state.", "Started from a learned potential's guess instead, DFT relaxes the crystal into another form, with space group Imma and 24.20 Å³ per atom, which is 13 meV per atom lower, and which the energy above the hull doesn't count.", "Only some starts reach its moments, and DFT often gives such a metal moments that the real one lacks, so this one's may not be real."]}, "run_times": {"this_property": ["Our DFT code, r²SCAN single point with Bader charges (28 atoms, 150 k-points, spin-polarised): 2.6 min on 16 vCPUs (Intel Xeon)."]}}